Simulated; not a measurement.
{"formula": "Mg2Pd3Au4", "space_group": "C2/m", "property": "relaxed structure and formation energy", "method": {"name": "r²SCAN", "program": "dft", "known_error": "On alloys and other crystals with few anions or none in our tests, it missed measured formation enthalpies by 0.05 eV per atom and volumes by 1.5% on average. Its competing phases and elements may have used any of our builds. Put on one zero, their energies agreed within 0.13 meV per atom in nine of ten, but about one magnetic run in fifty ended in another state."}, "notes": ["A learned potential took the relaxation's first steps, and DFT finished it. No distortion of lower symmetry was looked for, except any that an order of spins or orbitals brings, so the crystal may be unstable against one.", "The values with spin–orbit coupling rest on a further run, with no atom moved. All the others leave it out.", "The hull is built from a list of measured and predicted phases of these elements, in the same method. Most of those were relaxed by a learned potential and then loosely by DFT, which in a few left the potential's cell as it was.", "In our tests the cohesive energies of 22 transition metals missed by 0.4 eV per atom on average, and a compound carries its elements' errors in proportion.", "The states at the Fermi level are averaged over about 0.1 eV.", "A label such as Pd1 counts that element's sites, in the structure's order.", "The formation energy is relative to hcp Mg, fcc Pd (ferromagnetic in r²SCAN, unlike the real metal; the moments lower that metal by about 10 meV per Pd atom) and fcc Au.", "Our list of phases has no other structure of this formula, so none was compared."], "structure": {"cell": {"a": 9, "b": 4.056, "c": 8.503, "beta": 108.48}, "sites": [["Mg", "4i", 0.3304, 0, 0.7712], ["Pd", "2a", 0, 0, 0], ["Pd", "4i", 0.3336, 0, 0.4444], ["Au", "4i", 0.0036, 0, 0.3345], ["Au", "4i", 0.3347, 0, 0.1091]], "relaxed_in": "r²SCAN", "before_relaxation": {"source": "a calculated one from the Alexandria database", "space_group": "C2/m", "cell": {"a": 9.107, "b": 4.094, "c": 8.599, "beta": 108.94}, "sites": [["Mg", "4i", 0.331, 0, 0.7714], ["Pd", "2a", 0, 0, 0], ["Pd", "4i", 0.3336, 0, 0.4444], ["Au", "4i", 0.0033, 0, 0.3346], ["Au", "4i", 0.3346, 0, 0.1092]]}}, "values": {"formation_energy_eV_per_atom": -0.454, "energy_above_hull_meV_per_atom": 45, "cohesive_energy_eV_per_atom": 3.72, "band_gap_eV": 0.0, "states_at_fermi_level_per_eV_per_atom": 0.3, "unenhanced_sommerfeld_coefficient_mJ_per_K2_per_mol_of_atoms": 0.71, "density_g_per_cm3": 13.04, "volume_Å3_per_atom": 16.36, "magnetic_order": "none", "formation_energy_with_spin_orbit_eV_per_atom": -0.461, "band_gap_with_spin_orbit_eV": 0.0, "states_at_fermi_level_with_spin_orbit_per_eV_per_atom": 0.31, "dimensions_of_bonding": 3, "is_polar": false, "nearest_neighbours_Å": {"Mg–Pd": 2.79, "Pd–Au": 2.82}, "neighbours": {"Mg": "5 Pd (1 at 2.79, 2 at 2.82 and 2 at 2.89 Å) and 7 Au at 2.83 to 2.88 Å [cuboctahedron]", "Pd1": "8 Au (2 at 2.83, 4 at 2.84 and 2 at 2.86 Å) and 4 Mg at 2.89 Å [cuboctahedron]", "Pd2": "3 Mg (1 at 2.79 and 2 at 2.82 Å), 6 Au at 2.82 to 2.87 Å and 3 Pd (1 at 2.84 and 2 at 2.86 Å) [cuboctahedron]", "Au1": "6 Pd at 2.82 to 2.87 Å, 3 Mg (2 at 2.83 and 1 at 2.85 Å) and 3 Au (1 at 2.84 and 2 at 2.87 Å) [cuboctahedron]", "Au2": "4 Pd (2 at 2.84, 1 at 2.85 and 1 at 2.86 Å), 4 Au (2 at 2.84 and 2 at 2.87 Å) and 4 Mg (2 at 2.86 and 2 at 2.88 Å) [cuboctahedron]"}, "lowest_mixture_of_other_formulas": [{"formula": "Mg2Pd3Au3", "space_group": "Pmmm", "share_of_atoms": 0.646, "formation_energy_eV_per_atom": -0.554, "structure_is_from": "OQMD"}, {"formula": "MgPdAu2", "space_group": "P4/mmm", "share_of_atoms": 0.242, "formation_energy_eV_per_atom": -0.536, "structure_is_from": "Alexandria"}, {"formula": "Pd3Au8", "space_group": "C2/m", "share_of_atoms": 0.111, "formation_energy_eV_per_atom": -0.099, "structure_is_from": "Alexandria"}], "energy_above_that_mixture_meV_per_atom": 45}, "notes_on_the_results": {"notes": ["No lower state came from starting with parallel spins."]}, "run_times": {"relaxation_and_ground_state": ["The learned potential PET-MAD, first guess at the structure, which DFT may not use (9 atoms): 18 s on 4 vCPUs (AMD EPYC).", "r²SCAN single point, 2 runs (9 atoms): 15 s (72 k-points, spin-polarised) and 17 s (240 k-points, light settings) on 4 vCPUs (AMD EPYC).", "r²SCAN single point, 3 runs (9 atoms): from 7 s (240 k-points, spin-polarised, light settings) to 12 s (675 k-points) on 16 vCPUs (AMD EPYC), summing to 28 s.", "r²SCAN relaxation, 2 runs (9 atoms, 5 steps): 9 s (288 k-points) and 21 s (675 k-points) on 16 vCPUs (AMD EPYC).", "r²SCAN single point with band energies (9 atoms, 300 k-points, bands at 432 k-points): 18 s on 16 vCPUs (AMD EPYC).", "r²SCAN single point with density of states (9 atoms, 144 k-points, 1,152-point k-mesh for the density of states): 14 s on 16 vCPUs (AMD EPYC).", "r²SCAN+SOC single point with density of states (9 atoms, 144 k-points, 1,152-point k-mesh for the density of states): 27 s on 16 vCPUs (AMD EPYC).", "Together these used 35 vCPU-minutes."]}}